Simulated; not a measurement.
{"formula": "Pb5Zr4TiO15", "space_group": "Cm", "property": "point defect", "of": {"defect": "Nb on Ti's site"}, "method": {"name": "DD-RSH-CAM supercell at one k-point, with the atoms held where r²SCAN left them after a search in PBEsol, and corrected for its size", "program": "VASP 6.6.1, with our DFT code for the band gap and the permittivities, and pydefect 0.10.1 for the correction", "known_error": "Seventeen donors' levels were 0.19 eV from measured ones on average, but the six deeper than 0.1 eV were 0.4 off and the worst 1.7."}, "notes": ["Charges from +1 to −1 were calculated, in a supercell of 125 atoms whose images lie 9.3 Å apart. There, at one mean-value k-point, away from Γ, VASP relaxed twelve defect structures with PBEsol, and then, with r²SCAN, the best at each charge that the defect held. A relaxation stops, often at its first step in the second functional, once it is predicted to gain under 4 meV more in the first or 8 meV in the second, and that gain is counted. One that runs out of steps may have up to 50 meV left. The size correction (after Kumagai and Oba) uses a static permittivity of 22 to 62 by axis.", "The exact exchange is cut off at 7.5 Å, the radius of a sphere of the supercell's volume, but the nearest images lie only 9.3 Å apart. A bond's or an ion's electrons spread over an Å or two, so they partly exchange with their own copies, which lowers the valence band, and can put a level in DD-RSH-CAM too high in the gap by perhaps 0.2 eV.", "The remaining notes are on the crystal's structure and ground state.", "In a wide-gap oxide of Ti, V, Nb, Ta, Mo or W, the gap in r²SCAN is typically 0 to 15% below the measured edge of absorption, by our tests.", "With spin–orbit coupling a gap in r²SCAN is usually too narrow, so it needn't be nearer the real one than the gap without."], "caution": "Some of these results are doubtful; see the notes after them.", "values": {"stable_charges": null, "transition_levels": null}, "structure": {"cell": {"a": 5.959, "b": 5.865, "c": 20.567, "beta": 90.74}, "sites": [["Pb", "2a", 0, 0, 0], ["Pb", "2a", 0.0004, 0, 0.204], ["Pb", "2a", -0.0019, 0, 0.7963], ["Pb", "2a", -0.0017, 0, 0.408], ["Pb", "2a", 0.9945, 0, 0.5936], ["Zr", "2a", 0.4425, 0, 0.704], ["Zr", "2a", 0.4457, 0, 0.315], ["Zr", "2a", 0.4443, 0, 0.9077], ["Zr", "2a", 0.4455, 0, 0.1115], ["Ti", "2a", 0.468, 0, 0.5099], ["O", "2a", 0.3956, 0, 0.6049], ["O", "2a", 0.4003, 0, 0.0126], ["O", "2a", 0.4, 0, 0.421], ["O", "2a", 0.3993, 0, 0.8088], ["O", "2a", 0.402, 0, 0.2165], ["O", "4b", 0.1554, 0.2525, 0.5147], ["O", "4b", 0.1613, 0.2368, 0.7122], ["O", "4b", 0.1637, 0.2364, 0.1196], ["O", "4b", 0.1655, 0.2375, 0.3231], ["O", "4b", 0.1624, 0.2363, 0.9157]], "relaxed_in": "r²SCAN", "starting_structure": "a calculated one from the Materials Project"}, "ground_state": {"method": "r²SCAN", "program": "our DFT code", "energy_above_hull_meV_per_atom": 34, "magnetic_order": "none"}, "notes_on_the_results": {"notes": ["VASP then ran DD-RSH-CAM on four of the defect's structures and on the perfect cell, with the atoms held. Those are the states that were stable in r²SCAN or might become so, with any other spin that lay lowest in PBEsol but that neither of the two could hold, and the hybrid hasn't tested any other charge. The valence-band top is the perfect cell's highest level, moved by r²SCAN's step from its k-point to the true top, and the gap of 4.5 eV is DD-RSH-CAM's by our DFT code. These values leave out spin–orbit coupling, which narrows the ground state's gap by 0.20 eV. DD-RSH-CAM's share of exact exchange falls from 100% at short range to 18% at long range, which is the inverse of the crystal's electronic permittivity, and is half way between at 0.4 Å. Where a band edge is made of d levels whose shell isn't full, DD-RSH-CAM's gap can be far too wide: by 1 to 3 eV in the monoxides from MnO to NiO (Liu et al., 2020, J. Phys.: Condens. Matter 32, 015502). In our tests it is 0.7 eV too wide in TiO₂, whose shell is empty, and in LiCoO₂, whose cobalt has no moment, it is 6.5 eV where HSE06 gives 4.2.", "Its levels in DD-RSH-CAM aren't settled, since the exact exchange reaches too far for a supercell of this shape.", "Counting from the valence-band top, the study from r²SCAN's energies, in HSE06's gap of 4.0 eV, has (+1/0) at 3.19 eV. That puts (+1/0) 0.80 eV below HSE06's conduction-band bottom. That study's energy at a charge of 0 isn't plain r²SCAN's, whose self-interaction tends to spread a carrier. The trapped electron's energy is taken from its orbital, as calculated in the same structure without that carrier. Not all of that study's levels are settled.", "These further numbers aren't settled. By DD-RSH-CAM's own states, at +1, 0 and −1, (+1/0) lies 0.82 eV below the conduction-band bottom, and (0/−1) lies 0.05 eV below the conduction-band bottom."]}, "run_times": {"this_property": ["Our DFT code, r²SCAN DFPT permittivity and Born charges with their ground state (25 atoms, 32 k-points, further k-points of its own for the field's response): 36 s on 16 vCPUs (AMD EPYC).", "Our DFT code, RPA@r²SCAN dielectric matrix at one q-point with its ground state (25 atoms, 4 k-points, 1,499 empty bands, 150 eV screening cutoff): 82 s on 16 vCPUs (AMD EPYC).", "Our DFT code, DD-RSH-CAM single point (25 atoms, 25 k-points): 2.9 min on 16 vCPUs (Intel Xeon).", "Our DFT code, DD-RSH-CAM's screened stand-in single point with band energies (25 atoms, 25 k-points, bands at 4 k-points): 3.8 min on 16 vCPUs (Intel Xeon).", "Our DFT code, r²SCAN single point (25 atoms, 32 k-points): 38 s on 4 vCPUs (Intel Xeon Platinum 8259CL).", "Our DFT code, HSE06 single point with band energies (25 atoms, 25 k-points, bands at 4 k-points): 3.2 min on 16 vCPUs (AMD EPYC).", "Our DFT code, r²SCAN single point with band energies (25 atoms, 50 k-points, bands at 4 k-points): 32 s on 4 vCPUs (Intel Xeon 6975P-C).", "Our DFT code, r²SCAN DFPT Γ-point phonons, permittivity and Born charges with their ground state (25 atoms, 32 k-points, further k-points of its own for the field's response): 6.8 min on 4 vCPUs (Intel Xeon 6975P-C).", "pydefect, finite-size charge corrections, 21 runs: 2 to 9 s each on 4 vCPUs (AMD EPYC), summing to 91 s.", "Its runs, timed or not, include those on the perfect crystal, and the semilocal search for the defect's structures."]}}